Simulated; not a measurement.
{"material": "A free film of rutile (P4₂/mnm) SnO2 with (110) faces, 4 layers of cations thick, in a 2×1 cell, at its crystal's own lattice, with 1 × (NH3 taken up) on each face of the cell", "series": ["A free film of a compound in the phase rutile (P4₂/mnm) with (110) faces, 4 layers of cations thick, in a 2×1 cell, at its crystal's own lattice, with 1 × (NH3 taken up) on each face of the cell. What changes is the compound.", "A free film of rutile (P4₂/mnm) SnO2 with (110) faces, 4 layers of cations thick, in a 2×1 cell, at its crystal's own lattice, with both faces ended alike. What changes is the ending.", "A free film of rutile (P4₂/mnm) SnO2 with (110) faces, 4 layers of cations thick, in a 2×1 cell, at its crystal's own lattice, with n × (NH3 taken up) on each face of the cell. What changes is the number n."], "method": "Plane-wave PAW DFT in VASP 6.6.1, with static nuclei and a 600 eV cutoff, on a neutral periodic film of Sn16O32H6N2 with 14 Å of vacuum and a dipole correction. It was cut from the crystal's r²SCAN+rVV10 structure (indexed on a cell of 4.748, 4.748 and 3.201 Å at 90.0°, 90.0° and 90.0°), with a face of 6.401 × 6.715 Å at 90.0°. Energies are on a 2×2 k-mesh that is shifted off Γ. Levels are on a 3×4 one with Γ, which can miss a band's edge, and so are HSE06's energies, as differences from r²SCAN+rVV10's. One-shot HSE06 is HSE06's energy and levels on r²SCAN+rVV10's orbitals, without self-consistency. There is no vibrational energy, substrate or electrode. The learned potential PET-MAD, with an electrostatic term of ours, relaxed 483 arrangements of a face on 1 cut of the crystal, with the inside held, and then 48 whole films. It also relaxed 2 starts made from the forms that like films take at another thickness or strain, in a smaller cell or in a like compound. With steps from PET-MAD, r²SCAN+rVV10 relaxed 6 structures, and this is the lowest that keeps the phase. The others ended +0.06, +0.06, +0.10, +0.18 and +0.22 eV from it. No larger cell was searched, and no other phase unless this film or a like one fell into it. Its cations were cut only as they can be in the face's smallest cell. Every atom was free, with no symmetry. The other functionals' values are single points on that structure and on its crystal's. By our own marks, a film keeps its phase if at most a twentieth of its middle layers' bonds break, as few are new, and as vectors they lie within 0.35 Å of the crystal's on average. A bond that moves by over 1.2 Å counts as broken.", "known_errors": ["r²SCAN+rVV10's adsorption energies of water, with no vibrations, against 10 heats measured on oxides' powders: 39% off on average (our mark is 25%), and 10 are too large in size; the changes between them are 59% off (mark 50%), and 26 of 33 go the right way. This missed our marks.", "r²SCAN+rVV10's adsorption energies of water and ammonia, with no vibrations, against 6 from thermal desorption off single faces of TiO2 and MgO: 24% off on average (our mark is 25%), and 5 are too large in size; the changes between them are 40% off (mark 50%), and 6 of 6 go the right way. This met our marks.", "r²SCAN+rVV10's surface energies with water, against 7 measured on powders: 62% off on average (our mark is 25%), and 0 are too large in size; the changes between them are 92% off (mark 50%), and 13 of 17 go the right way. This missed our marks.", "The crystals' ionisation energies in HSE06, one-shot or self-consistent, against 9 from photoemission on oxides and GaN: 7% off on average (our mark is 10%), and 3 are too large in size; the changes between them are 71% off (mark 50%), and 24 of 27 go the right way. This missed our marks.", "A search with twice the effort, from another seed, found a lower form, by over 0.02 J/m², in 3 of 34 films with an ending or moved ions that keep their phase. The largest gain was 0.09 J/m², or 8% of their mean surface energy.", "The records give the forms so found, but a film with no such start may have missed as much.", "With hydrogen on the faces, the levels depend on which of several nearly tied arrangements is lowest. In 33 of our first 94 watered films with several forms, those within 0.1 eV of each other differed by over 0.5 eV in the vacuum's step, and by up to 1.9 eV, or 30% of an ionisation energy.", "In PBEsol, Quantum ESPRESSO's energies for each area differ from VASP's by 1.1% on average, in 82 of our bare films.", "On average over the 16 of our bare SnO2 films that had both, one-shot HSE06 differs from self-consistent HSE06 by 1.1% in the energy for each area, +0.05 eV (+0.6%) in the ionisation energy and +0.01 eV (+0.5%) in the gap."], "thickness_at_the_crystal's_density_nm": 1.34, "r²SCAN+rVV10_phase": "Of the 60 bonds that its middle has as cut, it has broken 0, and it has made 0 new. As vectors they lie 0.08 Å from the crystal's. The coordination there is 6.0. So it keeps its phase.", "energies": {"about": "The film's energy over that of its crystal and the gases, for the area of its two faces, so it's their mean. The cell takes up 2 NH3, as free molecules at 0 K.", "surface_energy_J_per_m2": {"r²SCAN+rVV10": 0.826, "r²SCAN": 0.679, "PBEsol": 0.524, "LDA": 0.596, "one-shot HSE06": 0.639, "spread_as_percent_of_the_main_value": 37}, "the_compound's_usual_phase": "rutile (P4₂/mnm)", "the_film's_energy_over_that_phase's_crystal_and_the_gases_meV_per_cation": {"r²SCAN+rVV10": 277.0, "r²SCAN": 227.5, "PBEsol": 175.7, "LDA": 199.7, "one-shot HSE06": 214.3}, "coverage": "2.33 × (NH3 taken up) per nm²", "energy_of_the_change_from_the_bare_film_eV": {"for": "each (NH3 taken up)", "r²SCAN+rVV10": -1.85, "r²SCAN": -1.677, "PBEsol": -1.643, "LDA": -2.013, "one-shot HSE06": -1.546, "methods_agree_on_the_sign": "yes"}}, "r²SCAN+rVV10_stress": {"about": "The film's stress beyond its crystal's, as the mean of its two faces. It's positive where a face would shrink, and x is along the cell's first axis.", "surface_stress_N_per_m": {"xx": 2.54, "yy": -0.13, "xy": 0.0}}, "levels_eV": {"the_top's_vacuum_over_the_bottom's": {"r²SCAN+rVV10": 0.0, "r²SCAN": 0.0, "PBEsol": 0.0, "LDA": 0.0}, "about_the_edges": "Against the vacuum beside each face. The film's own edges are its last filled and first empty levels, wherever in the film they lie. The crystal's edges are those of the bulk, placed by the mean potential at the middle layers' cations, so they leave out surface states and confinement.", "the_film's_own_edges": {"r²SCAN+rVV10": {"top": {"ionisation_energy": 5.99, "electron_affinity": 4.3}, "bottom": {"ionisation_energy": 5.99, "electron_affinity": 4.31}, "gap": 1.68}, "one-shot HSE06": {"top": {"ionisation_energy": 6.85, "electron_affinity": 4.12}, "bottom": {"ionisation_energy": 6.86, "electron_affinity": 4.12}, "gap": 2.74}}, "the_crystal's_edges": {"r²SCAN+rVV10": {"top": {"ionisation_energy": 6.34, "electron_affinity": 4.56}, "bottom": {"ionisation_energy": 6.34, "electron_affinity": 4.56}, "gap": 1.78}, "one-shot HSE06": {"top": {"ionisation_energy": 7.21, "electron_affinity": 4.34}, "bottom": {"ionisation_energy": 7.21, "electron_affinity": 4.34}, "gap": 2.87}}, "change_in_the_crystal's_ionisation_energy_from_the_bare_film_as_the_faces'_mean": {"r²SCAN+rVV10": -1.98, "one-shot HSE06": -1.98, "methods_agree_on_the_sign": "yes"}}, "r²SCAN+rVV10_structure": {"about": "Coordinations are Hoppe's effective ones, with their weighted bond lengths. An anion's charge is Bader's, with its hydrogens'. A face's anions are those down to 1.2 Å under its outer layer of cations.", "space_group_within_0.05_A": "Pmn2_1", "its_cut_leaves_two_like_faces": true, "the_crystal": {"coordination": 6.0, "bond_A": 2.061, "bader_charge_e": 2.61, "anions": ["8 O on 3 cations at 2.06 Å, -1.30 e"]}, "layers_of_cations_from_the_top": {"coordination": [5.7, 6.0, 6.0, 5.7], "bond_A": [2.065, 2.062, 2.062, 2.065], "bader_charge_e": [2.53, 2.6, 2.6, 2.53]}, "spacings_between_them_A": [3.388, 3.358, 3.388], "their_changes_from_the_crystal's_percent": [0.9, 0.0, 0.9], "each_face's_anions_and_any_foreign_ones_inside": {"top": ["1 NH3 on 1 cation at 2.23 Å, +0.15 e", "2 O on 2 cations at 2.01 Å, -1.25 e", "4 O on 3 cations at 2.07 Å, -1.29 e"], "bottom": ["1 NH3 on 1 cation at 2.23 Å, +0.15 e", "2 O on 2 cations at 2.01 Å, -1.25 e", "4 O on 3 cations at 2.07 Å, -1.29 e"]}, "cell_A": [[6.401, 0.0, 0.0], [0.0, 6.715, 0.0], [0.0, 0.0, 29.3]], "fractional_positions": {"H": "0.3726 0.5260 0.7612; 0.6298 0.5262 0.7611; 0.5009 0.7339 0.7445; 0.0007 0.2326 0.2555; 0.8721 0.0249 0.2388; 0.1293 0.0249 0.2388", "N": "0.5010 0.5781 0.7448; 0.0007 0.0767 0.2552", "O": "0.0008 0.9983 0.7198; 0.5008 0.9851 0.7197; 0.2486 0.3197 0.6785; 0.7531 0.3197 0.6785; 0.2426 0.6955 0.6711; 0.7591 0.6955 0.6711; 0.5008 0.0146 0.6305; 0.0008 0.0202 0.6298; 0.5008 0.5005 0.6005; 0.0008 0.4958 0.5977; 0.2502 0.8089 0.5588; 0.7514 0.8089 0.5588; 0.7498 0.1996 0.5570; 0.2518 0.1996 0.5570; 0.5008 0.5053 0.5101; 0.0008 0.5039 0.5099; 0.5008 0.0035 0.4900; 0.0007 0.0048 0.4899; 0.2498 0.6990 0.4429; 0.7518 0.6990 0.4429; 0.2513 0.3082 0.4412; 0.7502 0.3082 0.4412; 0.5007 0.9951 0.4023; 0.0008 0.9996 0.3995; 0.5007 0.5189 0.3702; 0.0007 0.5133 0.3694; 0.7425 0.1938 0.3289; 0.2589 0.1939 0.3289; 0.7484 0.8180 0.3214; 0.2530 0.8180 0.3214; 0.0007 0.4834 0.2803; 0.5007 0.4959 0.2802", "Sn": "0.7531 0.0061 0.6784; 0.2486 0.0061 0.6784; 0.5008 0.5102 0.6703; 0.0008 0.5022 0.6647; 0.5008 0.0049 0.5611; 0.0008 0.0064 0.5609; 0.7491 0.5042 0.5536; 0.2524 0.5042 0.5536; 0.2491 0.0035 0.4464; 0.7524 0.0035 0.4464; 0.5008 0.5057 0.4391; 0.0008 0.5042 0.4389; 0.5007 0.0005 0.3353; 0.0007 0.0085 0.3297; 0.7485 0.5044 0.3216; 0.2529 0.5044 0.3216"}}, "run_times": ["a crystal's r²SCAN+rVV10 relaxation in VASP, with steps from PET-MAD (6 atoms): 398 s on 16 vCPUs (AMD EPYC).", "a search of the faces with the learned potential PET-MAD, 5 runs (24 to 56 atoms): 132 to 418 s each on 16 vCPUs (AMD EPYC, Intel Xeon).", "a film's r²SCAN+rVV10 relaxation in VASP, with steps from PET-MAD (24 atoms): 646 s on 16 vCPUs (AMD EPYC).", "a film's r²SCAN+rVV10 relaxation in VASP, with steps from PET-MAD, 6 runs (56 atoms): 894 to 1,753 s each on 32 vCPUs (AMD EPYC, Intel Xeon).", "relaxations with the learned potential PET-MAD, 2 runs (56 atoms): 31 to 51 s each on 8 vCPUs (AMD EPYC).", "a film's single points in VASP, in r²SCAN+rVV10, r²SCAN, PBEsol and the LDA, with Bader's charges by critic2 (56 atoms): 1,218 s on 32 vCPUs (Intel Xeon).", "a film's one-shot HSE06 single point in VASP, after one in r²SCAN+rVV10 (56 atoms): 2,449 s on 32 vCPUs (AMD EPYC).", "a crystal's single points in VASP, in r²SCAN+rVV10, r²SCAN, PBEsol and the LDA, with Bader's charges by critic2, 2 runs (6 to 12 atoms): 240 to 449 s each on 8 vCPUs (AMD EPYC).", "a crystal's one-shot HSE06 single point in VASP, after one in r²SCAN+rVV10, 3 runs (6 to 12 atoms): 343 to 900 s each on 16 vCPUs (AMD EPYC, Intel Xeon).", "a crystal's single points in VASP, in r²SCAN+rVV10, r²SCAN, PBEsol and the LDA, with Bader's charges by critic2 (6 atoms): 265 s on 16 vCPUs (Intel Xeon).", "a film's single points in VASP, in r²SCAN+rVV10, r²SCAN, PBEsol and the LDA, with Bader's charges by critic2 (24 atoms): 675 s on 16 vCPUs (AMD EPYC).", "a film's one-shot HSE06 single point in VASP, after one in r²SCAN+rVV10 (24 atoms): 1,050 s on 16 vCPUs (Intel Xeon).", "a molecule's r²SCAN+rVV10 relaxation in VASP, and its single points in the other functionals (4 atoms): 344 s on 16 vCPUs (Intel Xeon)."]}